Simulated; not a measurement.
{"formula": "Cr4Se3S3", "space_group": "R3", "property": "magnetic ground state among collinear orders", "method": {"name": "r²SCAN", "program": "dft", "known_error": "On insulators without a U in our tests, it told rightly whether a magnet has a net moment or is an antiferromagnet in 124 of 135, missed measured ordered moments by 0.4 μB on average, and gave an order to 9 of 22 that really have none. Its competing phases and elements may have used one too. Put on one zero, their energies agreed within 0.13 meV per atom in nine of ten, but about one magnetic run in fifty ended in another state."}, "notes": ["The moments are spins alone, and a site's is that within a sphere whose radius is about 0.4 of its atom's shortest bond.", "A label such as Cr1 counts that element's sites, in the structure's order."], "caution": "Some of these results are doubtful; see the notes after them.", "values": {"magnetic_order": "antiferromagnetic", "kind_of_order_is_decided_in_this_method": true, "net_moment_μB_per_formula_unit": 0.0, "site_moments_μB": {"Cr1": [2.68, -2.68], "Cr2": [2.72, -2.72], "Cr3": [2.76, -2.76], "Cr4": [2.7, -2.7], "Se": [0.05, -0.05]}, "list_of_orders": [{"order": "parallel spins", "energy_meV_per_magnetic_atom": 0}, {"order": "the ground state's order (spins opposed in all of the Cr1–Cr2 pairs at 2.96 Å, all of the Cr3–Cr4 pairs at 3.57 Å, none of the Cr2–Cr4 pairs at 4.48 Å and all at 4.70 Å)", "energy_meV_per_magnetic_atom": 2.2}, {"order": "spins opposed in all of the Cr1–Cr2 pairs at 2.96 Å, 2/3 of the Cr3–Cr4 pairs at 3.57 Å, 2/3 of the Cr2–Cr4 pairs at 4.48 Å and 2/3 at 4.70 Å", "energy_meV_per_magnetic_atom": 4.9}]}, "structure": {"cell": {"a": 6.117, "c": 17.286}, "sites": [["Cr", "3a", 0, 0, -0.0104], ["Cr", "3a", 0, 0, 0.1542], ["Cr", "3a", 0, 0, 0.3385], ["Cr", "3a", 0, 0, 0.6667], ["Se", "9b", 0.0042, 0.6576, 0.9127], ["S", "9b", 0.0166, 0.345, 0.7394]], "relaxed_in": "r²SCAN", "starting_structure": "a calculated one from the Materials Project"}, "ground_state": {"method": "r²SCAN", "program": "dft", "energy_above_hull_meV_per_atom": 11}, "notes_on_the_results": {"notes": ["By their coarse meshes of k-points, the list's energies can be several meV off.", "Spins are opposed in all of the Cr1–Cr2 pairs at 2.84 Å and in none of the Cr2–Cr3 pairs at 3.19 Å.", "This is the lowest state found from 33 collinear starts. The list's distances and energies, per Cr, are from rougher runs with fewer k-points, on the structure relaxed from parallel spins. With the two compared states relaxed and with the full k-points, this state lies 9.6 meV per Cr below parallel spins. The list leaves out further states, from +5.1 up.", "This order ends lower than in the list, after a relaxation that shifts atoms by up to 0.06 Å.", "Without a U, the gap in r²SCAN of a compound with moments on an open d shell can be several times too narrow."]}}